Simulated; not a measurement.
{"formula": "Tl3YPu2Te6", "space_group": "C2/m", "property": "relaxed structure and formation energy", "method": {"name": "r²SCAN+rVV10", "program": "dft", "known_error": "On compounds of Pa to Cm in our tests, with or without rVV10, it missed over 50 measured formation enthalpies by 0.07 to 0.08 eV per atom and 147 volumes by 2.2% on average."}, "notes": ["A learned potential took the relaxation's first steps, and DFT finished it. No distortion of lower symmetry was looked for, except any that an order of spins or orbitals brings, so the crystal may be unstable against one.", "The values with spin–orbit coupling rest on a further run, with no atom moved and the spins started along c. All the others leave it out. With Pa to Cm we haven't tested the coupling's effect on the formation energy against measurement, and it can differ much between functionals and between programs.", "The hull is built from a list of measured and predicted phases of these elements, in the same method. Most of those were relaxed by a learned potential and then loosely by DFT, which in a few left the potential's cell as it was.", "In our tests the cohesive energies of 22 transition metals missed by 0.4 eV per atom on average, and a compound carries its elements' errors in proportion.", "In our tests the cohesive energies of Th to Cm missed by up to 1 eV per atom.", "Without spin–orbit coupling, which lowers free atoms of Tl, Pb, Bi and Po, the cohesive energy is too high.", "The density takes Pu's mass number as 244.", "A label such as Tl1 counts that element's sites, in the structure's order.", "Our list of phases has no other structure of this formula, so none was compared.", "A partly filled 5f shell has several states in r²SCAN, and a calculation can end in one that is up to 0.1 eV per atom above the lowest, with another gap and another ranking of the magnetic orders.", "The moments on plutonium are the spins alone, without the orbital moment, which opposes the spin and is usually as large or larger. The real moments on plutonium, and their order, may be quite different, or they may vanish. With five 5f electrons plutonium's real moment is about 1 μB at most, and with six it is zero, so a larger spin here doesn't mean a larger real moment.", "Plutonium has no stable isotope, so this crystal is radioactive.", "Its gap is called direct or indirect in the zone of the magnetic cell, which is twice as large as the crystal's primitive cell and folds its bands.", "With moments on an open 5f shell, the gap in r²SCAN+rVV10 was typically one to two thirds of HSE06's in our tests, both without spin–orbit coupling, which may narrow them.", "r²SCAN+rVV10 can choose the wrong magnetic order, or give one to a crystal that really has none."], "caution": "Some of these results are doubtful; see the notes after them.", "structure": {"cell": {"a": 7.739, "b": 13.554, "c": 8.443, "beta": 108.15}, "sites": [["Tl", "2a", 0, 0, 0], ["Tl", "4g", 0, 0.3314, 0], ["Y", "2d", 0, 0.5, 0.5], ["Pu", "4h", 0, 0.1663, 0.5], ["Te", "4i", 0.2444, 0, 0.7189], ["Te", "8j", 0.2365, 0.3361, 0.7171]], "relaxed_in": "r²SCAN+rVV10", "before_relaxation": {"source": "a calculated one from the Alexandria database", "space_group": "C2/m", "cell": {"a": 7.77, "b": 13.456, "c": 8.554, "beta": 107.61}, "sites": [["Tl", "2a", 0, 0, 0], ["Tl", "4g", 0, 0.3327, 0], ["Y", "2d", 0, 0.5, 0.5], ["Pu", "4h", 0, 0.1666, 0.5], ["Te", "4i", 0.2401, 0, 0.7146], ["Te", "8j", 0.237, 0.3343, 0.714]]}}, "values": {"formation_energy_eV_per_atom": -1.113, "energy_above_hull_meV_per_atom": 0, "cohesive_energy_eV_per_atom": 3.93, "band_gap_eV": 0.53, "gap_is_direct": true, "least_direct_gap_eV": 0.53, "density_g_per_cm3": 7.72, "volume_Å3_per_atom": 35.06, "magnetic_order": "antiferromagnetic", "kind_of_order_is_decided_in_this_method": true, "net_moment_μB_per_formula_unit": 0.0, "formation_energy_with_spin_orbit_eV_per_atom": -1.06, "band_gap_with_spin_orbit_eV": 0.47, "dimensions_of_bonding": 3, "is_polar": false, "nearest_neighbours_Å": {"Y–Te": 3.09, "Pu–Te": 3.14, "Tl–Te": 3.43}, "neighbours": {"Tl1": "6 Te (4 at 3.43 and 2 at 3.46 Å) [TlTe₆ octahedron, angles 81 to 99°]", "Tl2": "6 Te (2 at 3.43, 2 at 3.44 and 2 at 3.46 Å) [TlTe₆ octahedron, angles 80 to 99°]", "Y": "6 Te (4 at 3.09 and 2 at 3.10 Å) [YTe₆ octahedron]", "Pu": "6 Te (2 at 3.14 and 4 at 3.15 Å) [PuTe₆ octahedron, angles 86 to 93°]", "Te1": "1 Y at 3.10 Å, 2 Pu at 3.15 Å and 3 Tl (2 at 3.44 and 1 at 3.46 Å)", "Te2": "1 Y at 3.09 Å, 2 Pu at 3.14 and 3.15 Å and 3 Tl (2 at 3.43 and 1 at 3.46 Å)"}, "lowest_mixture_of_other_formulas": [{"formula": "TlPuTe2", "space_group": "R-3m", "share_of_atoms": 0.667, "formation_energy_eV_per_atom": -1.043, "structure_is_from": "Alexandria"}, {"formula": "TlYTe2", "space_group": "R-3m", "share_of_atoms": 0.333, "formation_energy_eV_per_atom": -1.244, "structure_is_from": "the Materials Project"}], "energy_above_that_mixture_meV_per_atom": -2}, "notes_on_the_results": {"notes": ["Through its 6 Te, each Tl shares edges with 6 Tl, 2 Y and 4 Pu, and corners with 2 Y and 4 Pu. Through its 6 Te, Y shares edges with 6 Tl and 6 Pu, and corners with 6 Tl. Through its 6 Te, Pu shares edges with 6 Tl, 3 Y and 3 Pu, and corners with 6 Tl.", "The formation energy is relative to hcp Tl, hcp Y (ferromagnetic in r²SCAN+rVV10, unlike the real metal; the moments lower that metal by about 40 meV per Y atom), distorted δ-Pu (not its usual form, antiferromagnetic in r²SCAN+rVV10, unlike the real metal) and trigonal Te.", "Spin–orbit coupling changes the gap by at most a third, and on average narrows the direct gaps by under a third of the least one, so the bands are taken not to be inverted by it. Its band edges weren't searched for again with spin–orbit coupling, so its gap with that may be too wide."]}, "run_times": {"relaxation_and_ground_state": ["The learned potential PET-OMat, first guess at the structure, which DFT may not use (12 atoms): 7 s on 4 vCPUs (AMD EPYC).", "r²SCAN+rVV10 single point, 3 runs (12 atoms, spin-polarised): from 88 s (30 k-points, light settings) to 3.0 min (3×3×3 k-mesh) on 4 vCPUs (Intel Xeon), summing to 7.1 min.", "r²SCAN+rVV10 single point, 12 runs (spin-polarised): from 16 s (12 atoms, 40 k-points, light settings) to 3.2 min (24 atoms, 18 k-points, light settings) on 16 vCPUs, summing to 19 min.", "r²SCAN+rVV10 relaxation, 5 runs (spin-polarised): from 2.6 min (12 atoms, 100 k-points, 2 steps) to 12 min (24 atoms, 72 k-points, 2 steps) on 16 vCPUs (Intel Xeon), summing to 28 min.", "r²SCAN+rVV10 relaxation (24 atoms, 24 k-points, spin-polarised, 8 steps): 61 min on 32 vCPUs (Intel Xeon).", "r²SCAN+rVV10 relaxation, with its SCF unconverged (24 atoms, 24 k-points, spin-polarised): 5.1 min on 16 vCPUs (AMD EPYC).", "r²SCAN+rVV10 single point with band energies, 4 runs (24 atoms, spin-polarised): from 96 s (18 k-points, bands at 11 k-points) to 5.0 min (72 k-points, bands at 80 k-points) on 16 vCPUs (Intel Xeon), summing to 13 min.", "r²SCAN+rVV10+SOC single point with band energies (24 atoms, 18 k-points, bands at 11 k-points): 27 min on 16 vCPUs (Intel Xeon).", "Together these used 57 vCPU-hours."]}}